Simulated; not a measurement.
{"formula": "Y4Ni13C4", "space_group": "Cmmm", "property": "relaxed structure and formation energy", "method": {"name": "r²SCAN", "program": "dft", "known_error": "On magnetic metals in our tests, it missed measured formation enthalpies by 0.08 eV per atom and volumes by 2% on average. Its competing phases and elements may have used any of our builds. Put on one zero, their energies agreed within 0.13 meV per atom in nine of ten, but about one magnetic run in fifty ended in another state."}, "notes": ["A learned potential took the relaxation's first steps, and DFT finished it. No distortion of lower symmetry was looked for, except any that an order of spins or orbitals brings, so the crystal may be unstable against one.", "The hull is built from a list of measured and predicted phases of these elements, in the same method. Most of those were relaxed by a learned potential and then loosely by DFT, which in a few left the potential's cell as it was.", "In our tests the cohesive energies of 22 transition metals missed by 0.4 eV per atom on average, and a compound carries its elements' errors in proportion.", "The states at the Fermi level are averaged over about 0.1 eV.", "A label such as Y1 counts that element's sites, in the structure's order.", "The formation energy is relative to hcp Y (ferromagnetic in r²SCAN, unlike the real metal; the moments lower that metal by about 40 meV per Y atom), ferromagnetic fcc Ni and graphite.", "Our list of phases has no other structure of this formula, so none was compared."], "caution": "Some of these results are doubtful; see the notes after them.", "values": {"formation_energy_eV_per_atom": -0.335, "energy_above_hull_meV_per_atom": 8, "cohesive_energy_eV_per_atom": 5.45, "band_gap_eV": 0.0, "states_at_fermi_level_per_eV_per_atom": 0.44, "unenhanced_sommerfeld_coefficient_mJ_per_K2_per_mol_of_atoms": 1.04, "density_g_per_cm3": 7.27, "volume_Å3_per_atom": 12.68, "magnetic_order": "antiferromagnetic", "kind_of_order_is_decided_in_this_method": false, "net_moment_μB_per_formula_unit": 0.0, "dimensions_of_bonding": 3, "is_polar": false, "nearest_neighbours_Å": {"C–C": 1.36, "Ni–C": 1.86, "Ni–Ni": 2.39, "Y–Ni": 2.63}, "neighbours": {"Y1": "11 Ni at 2.63 to 3.19 Å, 4 C at 2.70 Å and 1 Y at 3.54 Å", "Y2": "14 Ni at 2.66 to 3.02 Å", "Ni1": "8 Ni (4 at 2.39 and 4 at 2.48 Å) and 4 Y at 2.95 Å [distorted icosahedron]", "Ni2": "2 C at 1.92 Å (180° apart), 8 Ni at 2.68 Å and 4 Y (2 at 3.00 and 2 at 3.19 Å)", "Ni3": "7 Ni (2 at 2.39, 4 at 2.41 and 1 at 2.86 Å) and 3 Y (1 at 2.63 and 2 at 2.66 Å)", "Ni4": "2 C at 1.87 and 1.90 Å (159° apart), 5 Ni at 2.52 to 2.70 Å and 4 Y (2 at 2.80 and 2 at 2.89 Å)", "Ni5": "1 C at 1.86 Å, 8 Ni at 2.41 to 2.70 Å and 4 Y at 3.02 Å", "C1": "6 Ni (2 at 1.86, 2 at 1.87 and 2 at 1.92 Å) [CNi₆ octahedron]", "C2": "1 C at 1.36 Å, 2 Ni at 1.90 Å and 4 Y at 2.70 Å"}, "lowest_mixture_of_other_formulas": [{"formula": "Y2Ni5C3", "space_group": "P4/mbm", "share_of_atoms": 0.635, "formation_energy_eV_per_atom": -0.368, "structure_is_by_analogy": true}, {"formula": "YNi5", "space_group": "P6/mmm", "share_of_atoms": 0.302, "formation_energy_eV_per_atom": -0.292, "structure_is_from": "the Materials Project"}, {"formula": "Y5Ni19", "space_group": "R-3m", "share_of_atoms": 0.064, "formation_energy_eV_per_atom": -0.325, "structure_is_by_analogy": true}], "energy_above_that_mixture_meV_per_atom": 8}, "structure": {"cell": {"a": 11.656, "b": 11.897, "c": 3.841}, "sites": [["Y", "4g", 0.1521, 0, 0], ["Y", "4i", 0, 0.3115, 0], ["Ni", "2c", 0.5, 0, 0.5], ["Ni", "4e", 0.25, 0.25, 0], ["Ni", "4g", 0.3774, 0, 0], ["Ni", "8q", 0.108, 0.1769, 0.5], ["Ni", "8q", 0.1819, 0.3917, 0.5], ["C", "4f", 0.25, 0.25, 0.5], ["C", "4j", 0, 0.0572, 0.5]], "relaxed_in": "r²SCAN", "before_relaxation": {"source": "a calculated one from the Materials Project", "space_group": "Cmmm", "cell": {"a": 11.744, "b": 12.062, "c": 3.861}, "sites": [["Y", "4g", 0.1509, 0, 0], ["Y", "4i", 0, 0.3121, 0], ["Ni", "2c", 0.5, 0, 0.5], ["Ni", "4e", 0.25, 0.25, 0], ["Ni", "4g", 0.3759, 0, 0], ["Ni", "8q", 0.1075, 0.1765, 0.5], ["Ni", "8q", 0.1825, 0.3918, 0.5], ["C", "4f", 0.25, 0.25, 0.5], ["C", "4j", 0, 0.0565, 0.5]]}}, "notes_on_the_results": {"notes": ["Through its 4 C, Y1 shares a face with 1 Y, and edges with 4 Y. That count leaves out Ni.", "The relaxed crystal is itself among the listed phases, one from the Materials Project, and the Materials Project or the COD lists a sample in its space group.", "The magnetic order is undecided, since the lowest states are too close to rank with confidence. Only some starts reach its moments, and DFT often gives such a metal moments that the real one lacks, so this one's may not be real."]}, "run_times": {"relaxation_and_ground_state": ["The learned potential PET-OMat, first guess at the structure, which DFT may not use (21 atoms): 7 s on 4 vCPUs (Intel Xeon).", "r²SCAN single point, 2 runs (21 atoms): 17 s (40 k-points, spin-polarised) and 19 s (135 k-points, light settings) on 4 vCPUs (AMD EPYC).", "r²SCAN single point, 42 runs: from 15 s (21 atoms, 135 k-points, spin-polarised, light settings) to 5.6 min (42 atoms, 72 k-points, spin-polarised, light settings) on 16 vCPUs (AMD EPYC), summing to 34 min.", "r²SCAN relaxation (21 atoms, 160 k-points, spin-polarised, 5 steps): 54 s on 16 vCPUs (AMD EPYC).", "r²SCAN single point with band energies (42 atoms, 162 k-points, bands at 87 k-points, spin-polarised): 3.1 min on 16 vCPUs (AMD EPYC).", "Together these used 10 vCPU-hours."]}}